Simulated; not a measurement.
{"formula": "RbNd2CuS4", "space_group": "Cmcm", "property": "infrared spectrum", "method": {"name": "r²SCAN, from the harmonic vibrations at Γ and the Born charges", "program": "our DFT code", "known_error": "In our tests of r²SCAN on 200 measured infrared and Raman lines of 41 crystals, half of the frequencies were within 1.6% and nine in ten within 7%, soft ones worst, but no intensity was compared with a measurement; none of those tests used our PAW files with 4f in the core."}, "notes": ["By symmetry, the optical modes are 7Ag + 5B1g + 2B2g + 7B3g, seen in Raman spectra alone; 8B1u + 8B2u + 5B3u, seen in infrared spectra alone; and 3Au, seen in neither.", "Only a few kinds of bond are examined in naming a mode's motion, so it may also stretch others.", "The lines are at their harmonic, transverse frequencies. Stability away from Γ wasn't calculated. Intensities are areas, averaged over directions and for a mole of the formula as it's written. A relative one has the largest as 100, and is null where symmetry forbids the line. Brackets give the direction of the field that is absorbed. Only the main shares of the kinetic energy are given.", "The remaining notes are on the crystal's structure and ground state.", "Nd is calculated as trivalent, with its 4f electrons held in the core, so their moment and levels are left out. Its PAW file is pslibrary's, regenerated with an added f projector that was set by agreement with VASP.", "r²SCAN puts Cu's and Ag's filled d levels too high, so such a compound's gap is typically 0.6 to 1.1 eV too narrow, and can close."], "values": {"infrared_active_lines": 21, "strongest_line_cm-1": 178, "its_intensity_km_per_mol": 1120, "total_intensity_km_per_mol": 3245, "highest_polar_longitudinal_frequency_cm-1": 327, "lines": [{"frequency_cm-1": 39, "symmetry": "B1u (∥ c)", "relative_intensity": 0, "raman_active": false, "kinetic_energy": "Nd 60%, S 23%"}, {"frequency_cm-1": 47, "symmetry": "Au", "relative_intensity": null, "raman_active": false, "kinetic_energy": "Nd 82%, S 18%"}, {"frequency_cm-1": 56, "symmetry": "B1g", "relative_intensity": null, "raman_active": true, "kinetic_energy": "Rb 38%, Cu 34%, Nd 16%"}, {"frequency_cm-1": 68, "symmetry": "Ag", "relative_intensity": null, "raman_active": true, "kinetic_energy": "Rb 57%, Cu 26%"}, {"frequency_cm-1": 68, "symmetry": "B3g", "relative_intensity": null, "raman_active": true, "kinetic_energy": "Rb 91%"}, {"frequency_cm-1": 71, "symmetry": "B3u (∥ a)", "relative_intensity": 0, "raman_active": false, "kinetic_energy": "Cu 54%, Nd 27%"}, {"frequency_cm-1": 76, "symmetry": "B1u (∥ c)", "relative_intensity": 2, "raman_active": false, "kinetic_energy": "Rb 66%, Nd 24%"}, {"frequency_cm-1": 77, "symmetry": "B1g", "relative_intensity": null, "raman_active": true, "kinetic_energy": "Cu 45%, Nd 45%"}, {"frequency_cm-1": 77, "symmetry": "B2g", "relative_intensity": null, "raman_active": true, "kinetic_energy": "Nd 94%"}, {"frequency_cm-1": 82, "symmetry": "B3u (∥ a)", "relative_intensity": 0, "raman_active": false, "kinetic_energy": "Rb 70%, Cu 26%"}, {"frequency_cm-1": 84, "symmetry": "B1g", "relative_intensity": null, "raman_active": true, "kinetic_energy": "Rb 56%, Nd 32%"}, {"frequency_cm-1": 85, "symmetry": "B2u (∥ b)", "relative_intensity": 0, "raman_active": false, "kinetic_energy": "Nd 35%, Cu 31%, Rb 21%"}, {"frequency_cm-1": 89, "symmetry": "B3g", "relative_intensity": null, "raman_active": true, "kinetic_energy": "Nd 83%"}, {"frequency_cm-1": 95, "symmetry": "B2u (∥ b)", "relative_intensity": 2, "raman_active": false, "kinetic_energy": "S 35%, Nd 33%, Rb 29%"}, {"frequency_cm-1": 102, "symmetry": "Ag", "relative_intensity": null, "raman_active": true, "kinetic_energy": "Cu 56%, Rb 23%, Nd 18%"}, {"frequency_cm-1": 109, "symmetry": "B2u (∥ b)", "relative_intensity": 2, "raman_active": false, "kinetic_energy": "Rb 34%, Cu 31%, S 25%"}, {"frequency_cm-1": 115, "symmetry": "B3g", "relative_intensity": null, "raman_active": true, "kinetic_energy": "Cu 90%"}, {"frequency_cm-1": 118, "symmetry": "B1u (∥ c)", "relative_intensity": 1, "raman_active": false, "kinetic_energy": "S 71%, Cu 25%"}, {"frequency_cm-1": 121, "symmetry": "B1u (∥ c)", "relative_intensity": 9, "raman_active": false, "kinetic_energy": "Cu 49%, Nd 32%, S 17%"}, {"frequency_cm-1": 122, "symmetry": "Ag", "relative_intensity": null, "raman_active": true, "kinetic_energy": "Nd 80%"}, {"frequency_cm-1": 130, "symmetry": "B2u (∥ b)", "relative_intensity": 4, "raman_active": false, "kinetic_energy": "S 55%, Nd 36%"}, {"frequency_cm-1": 134, "symmetry": "B3g", "relative_intensity": null, "raman_active": true, "kinetic_energy": "Nd 82%, S 16%"}, {"frequency_cm-1": 138, "symmetry": "Ag", "relative_intensity": null, "raman_active": true, "kinetic_energy": "Nd 75%"}, {"frequency_cm-1": 178, "symmetry": "B3u (∥ a)", "relative_intensity": 100, "raman_active": false, "kinetic_energy": "S 80%, Nd 17%"}, {"frequency_cm-1": 180, "symmetry": "Au", "relative_intensity": null, "raman_active": false, "kinetic_energy": "S 85%, Nd 15%"}, {"frequency_cm-1": 200, "symmetry": "B1g", "relative_intensity": null, "raman_active": true, "kinetic_energy": "S 87%", "motion": "stretches Cu–S"}, {"frequency_cm-1": 205, "symmetry": "B3u (∥ a)", "relative_intensity": 1, "raman_active": false, "kinetic_energy": "S 93%", "motion": "stretches Cu–S"}, {"frequency_cm-1": 208, "symmetry": "B2u (∥ b)", "relative_intensity": 61, "raman_active": false, "kinetic_energy": "S 76%"}, {"frequency_cm-1": 210, "symmetry": "B1u (∥ c)", "relative_intensity": 24, "raman_active": false, "kinetic_energy": "S 78%, Nd 22%"}, {"frequency_cm-1": 220, "symmetry": "B2g", "relative_intensity": null, "raman_active": true, "kinetic_energy": "S 94%"}, {"frequency_cm-1": 220, "symmetry": "Au", "relative_intensity": null, "raman_active": false, "kinetic_energy": "S 98%"}, {"frequency_cm-1": 223, "symmetry": "Ag", "relative_intensity": null, "raman_active": true, "kinetic_energy": "S 80%", "motion": "stretches Cu–S"}, {"frequency_cm-1": 228, "symmetry": "B3u (∥ a)", "relative_intensity": 2, "raman_active": false, "kinetic_energy": "S 97%"}, {"frequency_cm-1": 230, "symmetry": "B1g", "relative_intensity": null, "raman_active": true, "kinetic_energy": "S 95%"}, {"frequency_cm-1": 233, "symmetry": "B1u (∥ c)", "relative_intensity": 47, "raman_active": false, "kinetic_energy": "S 84%", "motion": "stretches Cu–S"}, {"frequency_cm-1": 236, "symmetry": "B3g", "relative_intensity": null, "raman_active": true, "kinetic_energy": "S 83%, Nd 16%"}, {"frequency_cm-1": 243, "symmetry": "B2u (∥ b)", "relative_intensity": 11, "raman_active": false, "kinetic_energy": "S 86%"}, {"frequency_cm-1": 250, "symmetry": "Ag", "relative_intensity": null, "raman_active": true, "kinetic_energy": "S 88%"}, {"frequency_cm-1": 252, "symmetry": "B1u (∥ c)", "relative_intensity": 19, "raman_active": false, "kinetic_energy": "S 98%"}, {"frequency_cm-1": 263, "symmetry": "B2u (∥ b)", "relative_intensity": 0, "raman_active": false, "kinetic_energy": "S 94%"}, {"frequency_cm-1": 280, "symmetry": "B3g", "relative_intensity": null, "raman_active": true, "kinetic_energy": "S 94%", "motion": "stretches Cu–S"}, {"frequency_cm-1": 295, "symmetry": "Ag", "relative_intensity": null, "raman_active": true, "kinetic_energy": "S 98%", "motion": "stretches Cu–S"}, {"frequency_cm-1": 315, "symmetry": "B2u (∥ b)", "relative_intensity": 1, "raman_active": false, "kinetic_energy": "S 93%", "motion": "stretches Cu–S"}, {"frequency_cm-1": 316, "symmetry": "B3g", "relative_intensity": null, "raman_active": true, "kinetic_energy": "S 93%"}, {"frequency_cm-1": 321, "symmetry": "B1u (∥ c)", "relative_intensity": 2, "raman_active": false, "kinetic_energy": "S 98%"}]}, "structure": {"cell": {"a": 4.088, "b": 14.112, "c": 14.05}, "sites": [["Rb", "4c", 0, 0.1054, 0.25], ["Nd", "8f", 0, 0.3653, 0.0612], ["Cu", "4c", 0, 0.8347, 0.25], ["S", "4a", 0, 0, 0], ["S", "4c", 0, 0.4234, 0.25], ["S", "8f", 0, 0.2606, 0.6135]], "relaxed_in": "r²SCAN", "starting_structure": "a measured one from the Crystallography Open Database"}, "ground_state": {"method": "r²SCAN", "program": "our DFT code", "energy_above_hull_meV_per_atom": 0, "magnetic_order_without_4f_moments": "none"}, "notes_on_the_results": {"notes": ["The Born charges, as means over directions and each element's atoms, are 1.26 for Rb, 4.14 for Nd, 0.36 for Cu and −2.47 for S. A line's dipole needn't follow from the mean Born charges, since their principal values run from −3.65 to −1.31 for S."]}, "run_times": {"this_property": ["Our DFT code, r²SCAN DFPT Γ-point phonons, permittivity and Born charges with their ground state (16 atoms, 80 k-points, 320-point k-mesh for the field's response in a reduced basis): 20 min on 16 vCPUs (Intel Xeon)."]}}